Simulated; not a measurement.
{"formula": "Ca2CdSbP", "space_group": "Cmc2_1", "property": "band gap", "method": {"name": "HSE06, without phonons or spin–orbit coupling, but for the values that name the coupling", "program": "dft", "known_error": "In our tests on 150 semiconductors to which it gave 1 to 4 eV, HSE06 missed the measured gap by 0.3 eV on average, and was up to about 1 eV too narrow in ionic ones."}, "notes": ["The change that spin–orbit coupling makes to the gap is from HSE06 made self-consistent with it.", "In our tests on 16 gaps under 4 eV, HSE06 with the coupling was 0.2 eV narrower than measured on average, and it can be 1 eV narrower in an ionic crystal.", "Coordinates of k are in the reciprocal axes of the conventional cell."], "values": {"band_gap_eV": 1.0, "gap_type": "indirect", "valence_top_at": "Γ", "conduction_bottom_at": "zone-boundary point k = (0, 1, 0)", "least_direct_gap_eV": 1.28, "least_direct_gap_at": "Γ", "band_gap_with_spin_orbit_eV": 0.91, "least_direct_gap_with_spin_orbit_eV": 1.19}, "structure": {"cell": {"a": 4.376, "b": 17.193, "c": 6.897}, "sites": [["Ca", "4a", 0, 0.0216, 0], ["Ca", "4a", 0, 0.1859, 0.2925], ["Cd", "4a", 0, 0.403, 0.1575], ["Sb", "4a", 0, 0.1811, 0.7917], ["P", "4a", 0, 0.4416, 0.7837]], "relaxed_in": "r²SCAN+rVV10", "starting_structure": "a calculated one, made by putting other elements into a structure from the Materials Project or the Crystallography Open Database and relaxing it with the learned potential PET-OMat"}, "ground_state": {"method": "r²SCAN+rVV10", "program": "dft", "energy_above_hull_meV_per_atom": 16, "band_gap_eV": 0.72, "band_gap_with_spin_orbit_eV": 0.64, "magnetic_order": "none"}, "run_times": {"this_property": ["HSE06 single point with band energies (10 atoms, 72 k-points, bands at 2 k-points): 49 s on 16 vCPUs (AMD EPYC).", "HSE06 single point (10 atoms, 36 k-points): 11 s on 16 vCPUs (AMD EPYC).", "HSE06+SOC single point (10 atoms, 36 k-points): 2.3 min on 16 vCPUs (Intel Xeon).", "Together these used 53 vCPU-minutes."]}}